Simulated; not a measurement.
{"formula": "ScCo2", "space_group": "R3m", "property": "relaxed structure and ground state", "method": {"name": "HSEsol", "program": "dft", "in_general": "The crystal is relaxed with density functional theory in a plane-wave PAW code, using HSEsol, a hybrid of PBEsol with a quarter of exact exchange at short range, with spin. DFT starts from a learned potential's guess (PET-MAD or PET-OMat) where that lies near the starting structure, and from the starting structure too where the guess goes far. A few collinear magnetic orders are tried wherever a moment survives, and the relaxation keeps the starting symmetry unless such an order lowers it. All this is at 0 K, for perfectly ordered crystals, without zero-point energy, spin–orbit coupling, a Hubbard U or long-range dispersion forces. Here r²SCAN relaxes each crystal first and searches its magnetic orders. HSEsol then relaxes it again on a coarser k-mesh, and its energy is corrected to the usual mesh by the change that r²SCAN shows between the two. In HSE06, where we tested it, that leaves an error of about 2 meV per atom in an insulator, and up to 20 in a metal. Where both functionals give a crystal no moments and a gap of over 0.15 eV, and r²SCAN shows that the coarser mesh displaces its structure, that is corrected in the same way.", "caveats": ["In a magnetic alloy or element, HSEsol has several states of the d orbitals, and one of lower symmetry may lie below this one. In our tests in HSE06 one did in four of eight such metals, by 0.04 to 0.21 eV per atom. Opposed spins can themselves lower the symmetry and reach such a state, so the difference between the two orders may be off by as much.", "The hcp Co that was compared keeps the crystal's symmetry. In our tests in HSE06, a state of its d orbitals with lower symmetry lay up to 0.11 eV per atom below that, though still above fcc Co.", "HSEsol keeps HSE06's screening length, which HSE06's authors chose partly by its agreement with 13 solids' measured band gaps."]}, "notes": ["In a magnetic alloy or element, HSEsol has several states of the d orbitals, and one of lower symmetry may lie below this one. In our tests in HSE06 one did in four of eight such metals, by 0.04 to 0.21 eV per atom. Opposed spins can themselves lower the symmetry and reach such a state, so the difference between the two orders may be off by as much.", "HSEsol began from r²SCAN's result, and ran on a coarser k-mesh. Its energy is corrected to the usual mesh by the change that r²SCAN shows between the two, which in a metal leaves it uncertain by 5 to 20 meV per atom.", "The hcp Co that was compared keeps the crystal's symmetry. In our tests in HSE06, a state of its d orbitals with lower symmetry lay up to 0.11 eV per atom below that, though still above fcc Co."], "structure": {"cell": {"a": 4.758, "c": 13.036}, "sites": [["Sc", "3a", 0, 0, 0], ["Sc", "3a", 0, 0, 0.2314], ["Co", "3a", 0, 0, 0.6095], ["Co", "9b", 0.1684, 0.8316, 0.4461]], "relaxed_in": "HSEsol", "starting_structure": "a measured one from the Crystallography Open Database", "before_relaxation": {"space_group": "Fd-3m", "origin_choice": 2, "cell": {"a": 6.89}, "sites": [["Sc", "8a", 0.125, 0.125, 0.125], ["Co", "16d", 0.5, 0.5, 0.5]]}}, "values": {"volume_Å3_per_atom": 14.2, "density_g_per_cm3": 6.35, "formation_energy_eV_per_atom": -0.203, "band_gap_eV": 0.0, "magnetic_order": "antiferromagnetic", "net_spin_moment_μB_per_formula_unit": 0.0, "largest_atomic_spin_moment_μB": 1.88}, "measured": ["Measured at an unlisted temperature, in space group Fd-3m: a = 6.890 Å (Voprosy Teorii i Primeneniya Redkozem Metal., Akad. Nauk SSSR 1983, 153, 1964; COD 1524430). The relaxed volume is 4.2% larger. The relaxed crystal is less symmetric than the measured one: its cell's shape differs by strains of up to 7.5%, and its atoms are displaced by up to 0.14 Å."], "notes_on_the_results": {"notes": ["Relaxed ScCo₂: space group R3m, 6 atoms in the primitive cell, 14.20 Å³ per atom, 6.35 g/cm³", "The crystal began in space group Fd-3m with 6 atoms in the primitive cell, and lost some of that symmetry.", "Neighbours: Sc1 has 12 Co (6 at 2.80, 3 at 2.85 and 3 at 3.18 Å) and 4 Sc (1 at 3.02 and 3 at 3.05 Å). Sc2 has 12 Co (3 at 2.81, 6 at 2.84 and 3 at 3.12 Å) and 4 Sc (1 at 3.02 and 3 at 3.05 Å). Co1 has 6 Co (3 at 2.54 and 3 at 2.60 Å) and 6 Sc (3 at 2.81 and 3 at 2.85 Å) [icosahedron]. Co2 has 6 Co at 2.35 to 2.60 Å and 6 Sc at 2.80 to 3.18 Å [icosahedron].", "Formation energy: −0.203 eV per atom, from hcp Sc (space group P6_3/mmc, ferromagnetic in the lowest state that our search found in HSEsol, unlike the real metal) and ferromagnetic fcc Co (space group Fm-3m; HSEsol puts this form 172 meV per atom lower than hcp Co).", "Magnetism: antiferromagnetic, with no net moment. Spins are parallel out to 2.40 Å, and opposed in all of the Co1–Co2 pairs at 2.54 Å and in none at 2.60 Å. The spins form (001) layers 2.2 Å apart, two up and two down. The moments within atomic spheres, whose radii are about 0.4 of each atom's shortest bond and so grow with it, are Sc2 ±0.16, Sc1 ±0.40, Co2 ±1.88, Co1 ±1.84 μB. r²SCAN searched the magnetic orders from seven collinear starts, and its best with opposed spins was then relaxed in HSEsol, as were parallel spins. In HSEsol it lies 34 meV per Co below them, give or take 30 on these k-meshes. In r²SCAN itself, the best order with opposed spins lies 72 meV per Co above parallel spins.", "r²SCAN had relaxed the crystal to 13.67 Å³ per atom.", "Band gap (HSEsol): none, so it is a metal."]}, "run_times": {"this_calculation": ["r²SCAN single point, 2 runs (6 atoms, spin-polarised): 6 s (5×5×5 k-mesh) and 7 s (7×7×7 k-mesh, light settings) on 4 vCPUs.", "r²SCAN relaxation (6 atoms, 8×8×8 k-mesh, spin-polarised, 5 steps): 3 s on one H100 GPU.", "r²SCAN relaxation, 3 runs (spin-polarised): from 7 s (6 atoms, 8×8×8 k-mesh, 2 steps) to 21 s (12 atoms, 256 k-points, 7 steps) on 16 vCPUs, summing to 37 s.", "r²SCAN single point, 13 runs: from 4 s (6 atoms, 7×7×7 k-mesh, light settings) to 80 s (12 atoms, 578 k-points, spin-polarised) on 4 vCPUs, summing to 3.6 min.", "r²SCAN single point (12 atoms, 578 k-points, spin-polarised): 12 s on 16 vCPUs (AMD EPYC).", "HSEsol single point, 6 runs (spin-polarised): from 31 s (6 atoms, 6×6×6 k-mesh) to 14 min (12 atoms, 108 k-points) on 16 vCPUs, summing to 23 min.", "HSEsol relaxation, 2 runs (spin-polarised): 3.5 min (6 atoms, 6×6×6 k-mesh, 4 steps) and 45 min (12 atoms, 108 k-points, 7 steps) on 16 vCPUs (Intel Xeon).", "Together these used 19 vCPU-hours and 3 s of an H100."]}}